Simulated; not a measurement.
{"property": "adsorption energy", "adsorbate": "HCOOH", "adsorbate_name": "formic acid", "adsorbate_formula": "CH2O2", "surface": "Mo(110), with half a layer of O in threefold hollows (2×1)", "series": ["Adsorption of the carboxylic acids, RCOOH, on Mo(110), with half a layer of O in threefold hollows (2×1), changing the group R", "Adsorption of HCOOH on metals with adsorbed O, changing the metal, with its usual cover of O", "Adsorption of HCOOH on the metals, nitrides and oxides that meet in selective deposition, changing the surface"], "definition": "The energy of the slab with one adsorbate, less those of the relaxed clean slab and the free adsorbate, so that a negative one means binding. It has no zero-point, thermal or spin–orbit term.", "method": "Plane-wave PAW DFT, with a dipole correction and Gaussian smearing of 0.2 eV, extrapolated to none. r²SCAN+rVV10 relaxed the slabs at a cutoff of 570 eV with a Γ-centred 3×3 mesh. rev-vdW-DF2 and vdW-DF2 each relaxed the lowest structure and its references again, with no search of its own (so a looser form may be lower in it) and with the slab scaled to its own lattice, at 510 eV (570 for vdW-DF2). The free adsorbate is in a box, at Γ with 0.01 eV of smearing. The DFT code's cutoffs are the middle of a smooth edge, and its single points have its search for lower electronic states. The slab's runs have no spin.", "slab": "The slab was cut from the bulk crystal, with 4 atomic layers. The lowest 2 are held at the bulk's places. Its cell has 64 Mo and 8 O, and one adsorbate on one side, which is 0.89 per nm².", "search": "The learned potential PET-MAD with D3 and another learned potential proposed poses from 208 starts and 48 further moves. DFT took a few steps in 13 trials, and went on to relax 5. The search was for the whole molecule, and didn't look for its reactions, whose products may lie much lower. Starts were put in contact, so a barrier may lie between the gas and a structure here.", "known_errors": "This sort of face wasn't checked against measurements. On others r²SCAN+rVV10 mostly bound small adsorbates too strongly, with mean errors of 23% for atoms, radicals and CO on bare metals, 31% for other molecules there and 41% on bare conducting compounds. Against the RPA on its own structures, on Cu, Ru, Mo and TiN, r²SCAN+rVV10 bound molecules more strongly by 0.42 eV on average (44%, in 38 cases), and atoms and radicals by 0.45 eV (12%, in 17). rev-vdW-DF2 did so by 21% and 13%. In 70 random cases, two searches that were at least as thorough as this one differed by over 0.05 eV in five (by up to 1.2 eV, or about 50%), and in a sixth only one of them found a minimum with the molecule whole. So a lower structure is missed in a few per cent or more. In 25 cases, 1.3 to 2 times the area moved the energy by 0.02 eV on average (1%), and 0.19 at most. On ten metallic faces two more held layers moved CO's and O's energies by 0.06 eV on average (2%), and by 0.13 at most.", "notes": ["The pattern of O is borrowed from W(110)."], "adsorption_energy_eV": {"r²SCAN+rVV10": -1.25, "rev-vdW-DF2": -1.07, "vdW-DF2": -0.83}, "agreement": "The 3 functionals agree on the sign. They span 0.42 eV, or 34% of r²SCAN+rVV10's value.", "lower_product_from_another_start": {"about": "So in r²SCAN+rVV10 the whole adsorbate is at best metastable. The barrier to this wasn't calculated and may be high, and other products may lie lower.", "binding": "It is split into CHO2 (bonded to the surface's Mo) and H (bonded to the surface's O). Within the adsorbate 1 O–H bond opened. Within the slab 1 Mo–O bond opened.", "energy_from_the_same_zero_eV": {"r²SCAN+rVV10": -1.6, "rev-vdW-DF2": -1.36, "vdW-DF2": -1.19}}, "log10_of_the_desorption_rate_per_s": {"about": "Only an estimate, which takes the binding energy for the barrier. Its prefactor of 1e16 per second is assumed, and could be off by two or three powers of ten. Each 0.1 eV of error in the energy is about another, and r²SCAN+rVV10 mostly binds too strongly, so the true rate is probably higher, and may lie outside the range. A reaction may come first.", "150 °C": {"r²SCAN+rVV10": 1, "range_over_the_functionals": [1, 6]}, "300 °C": {"r²SCAN+rVV10": 5, "range_over_the_functionals": [5, 9]}}, "in_r²SCAN+rVV10": {"geometry": {"about": "A bond here is a distance within 0.4 Å of the sum of two covalent radii, or 0.3 Å with H.", "binding": "1 of its O is bonded to 2 Mo of the surface. It donates 1 hydrogen bond.", "bonds_to_the_surface": {"adsorbate O (which had bonds to 1 C) to surface Mo (which had 1 O among its neighbours)": {"ang": [2.2], "bond_index_ICOBI": [0.26]}, "adsorbate O (which had bonds to 1 C) to surface Mo (which had 2 O among its neighbours)": {"ang": [2.36], "bond_index_ICOBI": [0.14]}}, "hydrogen_bonds_ang": [{"adsorbate O–H···O": 1.44}], "height_of_its_lowest_O_over_the_outermost_O_ang": 0.74, "its_most_changed_bonds_free_and_adsorbed_ang": {"O–H": [[0.97, 1.059]], "C–O": [[1.343, 1.275], [1.197, 1.252]], "C–H": [[1.098, 1.092]]}, "largest_move_in_the_slab_but_for_H_ang": {"O": 0.13}, "shortest_distance_to_its_periodic_images_ang": 8.43}, "parts_of_the_energy_eV": {"straining_the_slab": 0.15, "straining_the_adsorbate": 0.36, "joining_the_two_in_those_shapes": -1.76}, "rVV10's_term_within_the_whole_eV": -0.28, "bader_charges_e": {"net_on_the_adsorbate's_atoms": 0.0, "at_its_closest_bonds_before_and_after": {"surface Mo (which had 1 O among its neighbours)": [0.37, 0.51], "adsorbate O (which had bonds to 1 C)": [-1.21, -1.28], "surface Mo (which had 2 O among its neighbours)": [0.62, 0.76]}}, "dipole_of_the_free_adsorbate_debye": 1.55, "work_function_clean_and_covered_eV": [5.17, 4.5], "d_band_centre_of_the_clean_site_from_the_fermi_level_eV": {"Mo": -0.37}, "vibrations": {"about": "Harmonic and unscaled. The slab is fixed but for atoms bonded to the adsorbate (unless 6.5 or more times as heavy as their partner), so some modes are partly the slab's. The zero-point change is with all of it fixed. The adsorbed list has only modes with over 12% of their kinetic energy on the adsorbate. Modes against the surface are rough, and those under 100 cm⁻¹ aren't listed.", "free_per_cm": [3706, 3030, 1809, 1400, 1300, 1117, 1044, 693, 631], "adsorbed_per_cm": [3113, 2116, 1608, 1442, 1378, 1301, 1141, 1008, 743, 330, 271, 241, 199, 167, 124, 111], "change_of_zero_point_energy_on_adsorption_eV": 0.01}, "other_relaxed_structures": [{"binding": "1 of its O is bonded to 2 Mo of the surface. It donates 1 hydrogen bond.", "closest_bonds": ["adsorbate O (which had bonds to 1 C) to surface Mo (which had 2 O among its neighbours), 2.27 Å", "adsorbate O (which had bonds to 1 C) to surface Mo (which had 1 O among its neighbours), 2.27 Å"], "energy_from_the_same_zero_eV": -1.19}, {"binding": "1 of its O is bonded to 1 Mo of the surface. It donates 1 hydrogen bond.", "closest_bonds": ["adsorbate O (which had bonds to 1 C) to surface Mo (which had 1 O among its neighbours), 2.21 Å"], "energy_from_the_same_zero_eV": -1.13}, {"binding": "Its C is bonded to 1 Mo of the surface; 1 of its O is bonded to 2 Mo of the surface; 1 of its O is bonded to 1 Mo of the surface.", "closest_bonds": ["adsorbate C (which had bonds to 1 H and 2 O) to surface Mo (which had 1 O among its neighbours), 2.18 Å", "adsorbate O (which had bonds to 1 C) to surface Mo (which had 1 O among its neighbours), 2.12 Å"], "energy_from_the_same_zero_eV": -1.12}], "structure": {"about": "In Å, from the slab's nearest atom, with z along the outward normal.", "cell_ang": [[10.891, 0.0, 0.0], [-3.63, 10.268, 0.0], [0.0, 0.0, 25.0]], "adsorbate": ["O -1.18 0.03 2.18", "C -2.35 -0.34 1.82", "O -2.64 -0.69 0.66", "H -0.56 0.04 1.32", "H -3.13 -0.34 2.59"], "nearest_atoms_of_the_slab": ["O 0.00 0.00 0.00", "Mo -1.49 -0.90 -1.21", "Mo -4.10 -0.94 -1.19", "O -4.64 -2.62 -0.10", "O -0.98 2.54 -0.09", "O -5.54 0.00 -0.09", "Mo 0.44 1.61 -1.22", "Mo -2.41 1.77 -1.32", "O 0.84 -2.58 -0.08", "Mo 1.36 -0.95 -1.21", "Mo -3.21 -3.54 -1.23", "Mo -5.01 1.62 -1.22"]}}, "as_the_other_functionals_relaxed_it": {"rev-vdW-DF2": {"lattice_longer_by_percent": 0.1, "bond_from_its_O_to_Mo_ang": 2.2}, "vdW-DF2": {"lattice_longer_by_percent": 2.7, "binding": "1 of its O is bonded to 1 Mo of the surface. It donates 1 hydrogen bond.", "bond_from_its_O_to_Mo_ang": 2.33}}, "orbital_levels_from_the_vacuum_eV": {"about": "An empty level within 1.2 eV of the vacuum is left out.", "r²SCAN+rVV10": {"free_adsorbate": {"highest_filled": -7.23}}}, "runs_below": "They are those on the slab with its adsorbate, and any that ran out of memory. The references' had like inputs, and are left out with their warnings. The first steps were stopped after six on purpose, which the DFT code can call a failure.", "run_times": ["relaxations with a learned potential, and not DFT (77 atoms): 32 s on one shared H100.", "search for poses with the learned potential PET-MAD-S 1.6.0 and D3 (77 atoms): 759 s on 16 vCPUs (AMD EPYC).", "r²SCAN+rVV10 first steps from several poses in the DFT code, 4 runs (77 atoms): 538 to 1,405 s each on 8 vCPUs (AMD EPYC, Intel Xeon).", "r²SCAN+rVV10 relaxation, 4 runs (77 atoms): 123 to 806 s each on 8 vCPUs (AMD EPYC, Intel Xeon).", "r²SCAN+rVV10 forces at displaced structures, for vibrations, in the DFT code (77 atoms): 5,532 s on 8 vCPUs (AMD EPYC).", "run in the DFT code that needed more memory, 2 runs: 453 to 494 s each on 8 vCPUs (AMD EPYC).", "r²SCAN+rVV10 single point (77 atoms): 402 s on 16 vCPUs (AMD EPYC).", "r²SCAN+rVV10 single point, 4 runs (77 atoms): 405 to 491 s each on 8 vCPUs (AMD EPYC).", "rev-vdW-DF2 relaxation, 2 runs (77 atoms): 285 to 300 s each on 8 vCPUs (AMD EPYC).", "rev-vdW-DF2 single point, 2 runs (77 atoms): 109 to 157 s each on 8 vCPUs (AMD EPYC).", "vdW-DF2 relaxation, 2 runs (77 atoms): 611 to 1,190 s each on 8 vCPUs (AMD EPYC).", "vdW-DF2 single point, 2 runs (77 atoms): 143 to 184 s each on 8 vCPUs (AMD EPYC)."]}